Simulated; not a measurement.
{"material": "amorphous SiO₂/largely crystalline HfO₂ with an oxide layer of 75% Y and 25% Ti", "family": "dipole layers between amorphous silica and largely crystalline hafnia", "design": {"dopant": "Ti", "codopant": "Y", "share": 75}, "added_cations_1e14_per_cm2": {"Ti": 1.81, "Y": 5.44}, "method": "Learned potentials made this structure. NEP89 quenched the two films, and PET-MAD relaxed them, and then, with every mass set to 25 u, melted the middle of the stack at 5000 K, held it at 3200 K for 4.5 ps, cooled it to 1400 K in 9 ps and then to 100 K, and relaxed it. r²SCAN at 500 eV (PAW, Γ point, dipole correction) then relaxed it for up to 12 steps, towards 0.12 eV/Å. Atoms tagged 0 stayed where the potentials put them, and those tagged 2 moved as one body. The undoped stacks' and crystalline oxides' values were calculated beforehand in the DFT code, with the same PAW files. A threshold shift is the vacuum step of a blank, which is the same stack with a layer of HfO₂, less this stack's.", "check_against_measurements": "This method missed its check: for six elements, differences between mean shifts were 0.32 V off, where 0.25 was allowed and predicting no change gives 0.44. That supports a large change's direction, and not its size. The other quantities are unchecked. Measured with Ti alone, in other stacks: about +0.25 V for 1 nm of its oxide (Maeng et al., Applied Physics Letters 96, 082905, 2010). Measured with Y alone, in other stacks: −0.14 V for 0.1 nm of its oxide, and −0.22 V for 0.7 nm (Zheng et al., IEEE Transactions on Electron Devices, 2022).", "limits": "There is no silicon channel, gate metal or fixed charge, and the layer was put at the interface by hand. The potentials have no explicit long-range electrostatics. PET-MAD's energies favour large dipoles more than r²SCAN's do, so it probably exaggerates differences between layers. The slab's free faces can set its gap. The melt's height is fixed by an assumed volume for each oxide, which the added thickness mostly repeats.", "note": "This is one small glass. Its step scatters from glass to glass by 0.6 to 1.2 V, depending on the layer, so only the mean of many is a prediction. A state's shares are as the DFT code divides it among the atoms, and another division would give other shares.", "zero_of_the_shifts": "The blank only adds HfO₂ to HfO₂, which should shift nothing, yet its vacuum step lies 0.26 ± 0.05 V from that of the stack with no layer, for an unknown cause. So the zero of these shifts is unsure by about that much, and those from the blank were mostly more negative than the measured ones. This layer's mean shift is negative from the blank and positive from the stack with no layer, so the calculation doesn't show which way it moves a threshold.", "threshold_shift_of_all_cells_V": {"mean": -0.217, "standard_error": 0.07, "cells": 128, "mean_from_the_stack_with_no_layer": 0.047}, "r2SCAN": {"vacuum_step_hafnia_less_silica_eV": -0.3, "slab_gap_eV": 2.77, "highest_filled_state_shares": {"Si": 0.03, "O": 0.95, "Hf": 0.0, "Ti": 0.0, "Y": 0.02}, "lowest_empty_state_shares": {"Si": 0.0, "O": 0.19, "Hf": 0.01, "Ti": 0.78, "Y": 0.01}, "threshold_shift_V": -0.096, "largest_force_left_eV_per_angstrom": 0.053, "dopants": {"Ti": {"effective_coordination_number": 3.72, "oxygen_bond_angstrom": 1.848, "share_of_its_oxygens_on_Si": 0.25, "share_of_its_oxygens_on_Hf": 0.62}, "Y": {"effective_coordination_number": 5.45, "oxygen_bond_angstrom": 2.27, "share_of_its_oxygens_on_Si": 0.59, "share_of_its_oxygens_on_Hf": 0.52}}, "Si_O_Si_bridges": 40, "oxygens_on_one_Si": 16, "O_O_bonds": 0}, "structure_from_the_learned_potentials": {"cell_angstrom": [10.5, 10.5, 30.0], "elements": "Si O O Si Si Si Si O O Si Si O Si O O O O O O Si O O Si O O O O Si O Si O Si O O O O O O Si O O O Si O Si O Si Si O Si O Si Si O O Si O O O O O O O Si O Si O O O O O O O O O O Hf O O O O O O Hf Hf O Hf Hf Hf Hf O Hf O O Hf Hf Hf O O O O O O Hf Hf O O O O O O O Hf O O Hf O O O O O Hf O Hf O O O O O O O Hf O Hf O Hf Hf O O O Hf O Hf Hf O O Ti O Y Y O Y O Y O Y O O O O O O O Ti Y", "tags": "111001111100101010001101100110101000101010111000011100101001101101110101111211211211111112111211211121221121112122111221211122121221121121112211111111111111111111111", "positions_angstrom": [[10.032, 0.056, 14.284], [4.279, 6.37, 12.542], [2.591, 8.265, 11.661], [3.596, 3.694, 6.769], [5.059, 10.08, 8.589], [5.436, 5.307, 12.074], [9.064, 6.681, 15.593], [10.325, 1.951, 11.157], [1.58, 2.675, 12.814], [4.566, 0.354, 13.798], [6.963, 6.134, 8.357], [6.933, 4.547, 8.647], [9.485, 0.557, 11.238], [4.485, 0.013, 5.379], [7.103, 2.969, 14.956], [4.47, 0.942, 7.893], [8.472, 0.07, 14.746], [0.477, 1.61, 8.036], [4.698, 9.013, 7.441], [1.615, 8.083, 7.228], [4.882, 4.847, 10.612], [10.424, 5.927, 9.438], [4.222, 6.594, 6.722], [0.227, 4.536, 11.605], [7.939, 3.644, 10.94], [10.227, 4.294, 7.378], [6.672, 10.283, 8.756], [3.488, 9.607, 11.366], [3.655, 4.315, 15.209], [5.058, 1.201, 6.376], [9.417, 3.131, 13.383], [3.952, 9.093, 5.978], [9.929, 10.338, 9.856], [4.401, 7.62, 5.441], [2.312, 8.982, 6.019], [0.42, 6.954, 7.156], [1.788, 6.444, 13.402], [8.428, 6.353, 7.654], [4.47, 3.48, 9.848], [5.656, 6.439, 7.465], [9.139, 7.315, 11.393], [4.059, 3.789, 8.317], [2.773, 1.908, 12.027], [3.374, 2.734, 10.803], [7.251, 3.26, 9.574], [4.502, 2.638, 5.925], [7.608, 0.792, 7.857], [0.862, 3.185, 7.853], [8.03, 2.126, 8.728], [7.538, 7.278, 11.213], [10.104, 10.232, 12.595], [0.958, 5.014, 10.254], [9.959, 5.845, 7.895], [2.048, 3.235, 6.753], [7.972, 0.807, 11.621], [10.395, 0.1, 8.29], [6.985, 7.078, 9.676], [1.39, 3.783, 9.28], [3.802, 5.15, 6.121], [4.286, 9.672, 9.97], [3.784, 1.716, 13.331], [8.996, 0.065, 7.428], [8.37, 5.251, 15.651], [2.767, 6.666, 12.112], [0.916, 9.347, 8.029], [0.063, 3.088, 12.262], [5.791, 2.542, 9.93], [6.927, 8.561, 11.953], [6.688, 1.162, 6.541], [2.235, 5.862, 10.805], [2.917, 7.122, 7.637], [6.868, 6.003, 12.028], [3.678, 7.473, 20.985], [1.32, 3.772, 20.063], [9.867, 9.411, 17.858], [6.83, 0.312, 24.621], [6.335, 6.71, 16.839], [9.09, 5.266, 20.23], [8.76, 6.088, 22.981], [1.16, 3.78, 15.884], [8.749, 7.497, 14.213], [10.024, 4.048, 22.24], [5.718, 4.648, 17.129], [8.269, 4.104, 19.121], [2.141, 5.672, 15.552], [6.114, 0.654, 14.123], [4.028, 9.034, 16.771], [5.604, 6.341, 19.943], [0.216, 2.442, 21.281], [5.358, 5.889, 23.491], [9.161, 7.742, 20.828], [5.654, 2.378, 21.647], [4.819, 7.361, 18.125], [3.67, 9.48, 23.449], [5.846, 10.247, 19.773], [10.429, 6.02, 21.552], [7.696, 7.667, 22.275], [3.885, 10.474, 20.583], [3.024, 2.491, 17.873], [4.547, 10.399, 18.185], [6.742, 4.89, 24.465], [0.371, 9.228, 14.676], [0.462, 7.589, 22.745], [5.59, 9.931, 23.431], [2.637, 6.915, 19.264], [6.608, 8.37, 20.429], [7.504, 2.755, 22.531], [6.34, 6.142, 21.764], [2.836, 7.553, 15.965], [4.02, 2.659, 20.372], [2.082, 2.552, 22.366], [9.18, 10.095, 20.109], [2.834, 0.623, 22.193], [6.156, 7.959, 23.601], [2.113, 5.54, 17.623], [8.412, 8.365, 18.944], [3.881, 5.177, 19.673], [6.475, 0.344, 21.814], [4.716, 4.175, 22.468], [3.838, 10.406, 15.131], [3.603, 6.62, 23.993], [2.969, 4.128, 21.405], [0.838, 6.902, 19.855], [9.335, 0.796, 18.489], [8.638, 9.346, 22.892], [9.982, 0.88, 22.336], [0.288, 1.332, 14.912], [8.995, 2.476, 24.57], [9.143, 2.41, 19.864], [1.931, 5.714, 21.958], [4.55, 1.366, 23.017], [1.19, 3.717, 18.066], [7.253, 6.469, 18.716], [8.272, 1.004, 23.451], [7.306, 9.927, 18.36], [10.238, 9.399, 21.708], [8.396, 4.131, 23.666], [0.604, 1.65, 18.016], [1.413, 0.811, 20.447], [6.181, 1.761, 19.609], [2.553, 7.747, 22.748], [1.549, 9.678, 22.497], [2.588, 0.492, 18.817], [4.96, 3.158, 18.543], [5.498, 2.021, 16.802], [9.749, 4.129, 17.739], [5.485, 4.354, 15.143], [2.217, 10.467, 16.846], [9.426, 3.316, 15.631], [7.046, 8.944, 13.979], [8.303, 1.811, 17.022], [7.322, 2.568, 12.648], [5.798, 8.527, 15.91], [10.484, 7.847, 12.875], [5.83, 6.047, 14.967], [2.34, 1.804, 15.6], [0.198, 6.608, 15.74], [8.325, 7.552, 16.792], [2.47, 8.77, 18.488], [4.531, 9.748, 12.621], [5.564, 4.045, 13.106], [6.283, 4.274, 19.769], [2.481, 0.388, 11.514], [6.871, 1.436, 15.888], [0.928, 8.631, 16.679]]}, "structure_after_r2SCAN": {"cell_angstrom": [10.5, 10.5, 30.0], "elements": "Si O O Si Si Si Si O O Si Si O Si O O O O O O Si O O Si O O O O Si O Si O Si O O O O O O Si O O O Si O Si O Si Si O Si O Si Si O O Si O O O O O O O Si O Si O O O O O O O O O O Hf O O O O O O Hf Hf O Hf Hf Hf Hf O Hf O O Hf Hf Hf O O O O O O Hf Hf O O O O O O O Hf O O Hf O O O O O Hf O Hf O O O O O O O Hf O Hf O Hf Hf O O O Hf O Hf Hf O O Ti O Y Y O Y O Y O Y O O O O O O O Ti Y", "tags": "111001111100101010001101100110101000101010111000011100101001101101110101111211211211111112111211211121221121112122111221211122121221121121112211111111111111111111111", "positions_angstrom": [[10.004, 0.153, 14.254], [4.3, 6.475, 12.428], [2.566, 8.342, 11.608], [3.596, 3.694, 6.769], [5.059, 10.08, 8.589], [5.451, 5.39, 12.008], [9.06, 6.853, 15.486], [10.28, 2.012, 11.12], [1.544, 2.719, 12.764], [4.551, 0.466, 13.747], [6.963, 6.134, 8.357], [6.933, 4.547, 8.647], [9.468, 0.603, 11.219], [4.485, 0.013, 5.379], [7.113, 3.097, 14.865], [4.47, 0.942, 7.893], [8.44, 0.207, 14.696], [0.477, 1.61, 8.036], [4.698, 9.013, 7.441], [1.615, 8.083, 7.228], [4.922, 4.932, 10.536], [10.419, 5.939, 9.431], [4.222, 6.594, 6.722], [0.265, 4.604, 11.583], [7.992, 3.683, 10.905], [10.227, 4.294, 7.378], [6.672, 10.283, 8.756], [3.472, 9.677, 11.339], [3.602, 4.288, 15.104], [5.058, 1.201, 6.376], [9.385, 3.245, 13.326], [3.952, 9.093, 5.978], [9.933, 10.364, 9.855], [4.401, 7.62, 5.441], [2.312, 8.982, 6.019], [0.42, 6.954, 7.156], [1.807, 6.485, 13.288], [8.428, 6.353, 7.654], [4.497, 3.536, 9.844], [5.656, 6.439, 7.465], [9.15, 7.406, 11.357], [4.059, 3.789, 8.317], [2.749, 1.984, 11.981], [3.378, 2.836, 10.795], [7.269, 3.273, 9.569], [4.502, 2.638, 5.925], [7.608, 0.792, 7.857], [0.862, 3.185, 7.853], [8.03, 2.126, 8.728], [7.55, 7.332, 11.168], [10.088, 10.296, 12.572], [0.985, 5.048, 10.22], [9.959, 5.845, 7.895], [2.048, 3.235, 6.753], [7.951, 0.833, 11.614], [10.395, 0.1, 8.29], [6.988, 7.096, 9.645], [1.39, 3.783, 9.28], [3.802, 5.15, 6.121], [4.278, 9.69, 9.954], [3.751, 1.803, 13.28], [8.996, 0.065, 7.428], [8.206, 5.502, 15.65], [2.781, 6.739, 12.009], [0.916, 9.347, 8.029], [0.036, 3.155, 12.216], [5.807, 2.58, 9.97], [6.876, 8.624, 11.817], [6.688, 1.162, 6.541], [2.267, 5.923, 10.705], [2.917, 7.122, 7.637], [6.901, 6.057, 12.001], [3.733, 7.592, 20.797], [1.361, 3.945, 19.891], [9.986, 9.596, 17.836], [6.877, 0.482, 24.426], [6.428, 6.756, 16.624], [9.014, 5.423, 20.153], [8.806, 6.258, 22.786], [1.13, 3.913, 15.735], [8.68, 7.632, 14.11], [10.071, 4.218, 22.045], [5.742, 4.727, 17.006], [8.267, 4.308, 18.962], [2.166, 5.746, 15.382], [6.098, 0.807, 14.02], [4.078, 9.047, 16.62], [5.645, 6.456, 19.74], [0.255, 2.615, 21.099], [5.404, 6.058, 23.296], [9.228, 7.92, 20.636], [5.71, 2.556, 21.45], [4.874, 7.411, 17.911], [3.717, 9.649, 23.254], [5.898, 10.401, 19.572], [10.466, 6.186, 21.361], [7.743, 7.836, 22.08], [3.932, 10.608, 20.394], [3.028, 2.578, 17.744], [4.596, 10.463, 17.996], [6.789, 5.059, 24.27], [0.316, 9.316, 14.663], [0.509, 7.759, 22.55], [5.637, 10.1, 23.236], [2.659, 6.973, 19.114], [6.666, 8.526, 20.194], [7.55, 2.924, 22.336], [6.375, 6.33, 21.566], [2.831, 7.65, 15.778], [4.039, 2.786, 20.225], [2.128, 2.721, 22.171], [9.096, 10.303, 19.987], [2.881, 0.793, 21.998], [6.202, 8.129, 23.406], [2.152, 5.663, 17.441], [8.442, 8.543, 18.776], [3.922, 5.27, 19.477], [6.522, 0.514, 21.618], [4.762, 4.345, 22.272], [3.854, 10.502, 15.08], [3.65, 6.789, 23.798], [3.015, 4.281, 21.238], [0.82, 6.979, 19.59], [9.33, 0.968, 18.349], [8.685, 9.515, 22.697], [10.029, 1.05, 22.141], [0.248, 1.45, 14.824], [9.041, 2.645, 24.375], [9.2, 2.603, 19.685], [1.977, 5.884, 21.763], [4.597, 1.535, 22.822], [1.173, 3.859, 17.908], [7.301, 6.554, 18.523], [8.319, 1.174, 23.256], [7.37, 10.139, 18.133], [10.276, 9.586, 21.511], [8.443, 4.301, 23.471], [0.557, 1.871, 17.744], [1.419, 0.951, 20.224], [6.201, 1.907, 19.411], [2.6, 7.917, 22.554], [1.595, 9.848, 22.302], [2.647, 0.579, 18.644], [4.952, 3.296, 18.391], [5.465, 2.143, 16.639], [9.766, 4.393, 17.602], [5.425, 4.382, 15.048], [2.167, 10.531, 16.744], [9.391, 3.509, 15.55], [7.034, 9.133, 13.803], [8.286, 2.039, 16.926], [7.298, 2.63, 12.598], [5.861, 8.567, 15.72], [10.491, 7.919, 12.856], [5.663, 6.08, 14.845], [2.282, 1.904, 15.525], [0.179, 6.66, 15.508], [8.466, 7.773, 16.707], [2.558, 8.81, 18.332], [4.514, 9.836, 12.59], [5.532, 4.102, 13.006], [6.292, 4.385, 19.656], [2.473, 0.466, 11.448], [6.883, 1.559, 15.803], [0.939, 8.66, 16.632]]}, "run_times": ["melt and quench of 2 cells with the learned potential PET-MAD, 64 runs (165 atoms): 2,120 to 9,281 s each on 4 vCPUs (AMD EPYC, Intel Xeon).", "r²SCAN relaxation, 128 runs (165 atoms): 113 to 1,138 s each on 16 vCPUs (AMD EPYC, Intel Xeon).", "HSE06 single point, 4 runs (165 atoms): 720 to 931 s each on 16 vCPUs (Intel Xeon)."]}